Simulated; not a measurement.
{"formula": "CaHfRh4Si4", "space_group": "P4/mmm", "property": "electric field gradients and quadrupole couplings", "method": {"name": "r²SCAN", "program": "dft", "known_error": "In our tests on 74 crystals, 83 quadrupole couplings of various elements lay typically 10% from the measured ones, and within 25% four times in five, though small ones can be far off."}, "notes": ["The gradients are for atoms at rest. Vzz is the tensor's principal value of largest size. A coupling is the size of eQVzz/h, for the isotope's tabulated quadrupole moment Q (Stone, IAEA, INDC(NDS)-0833, 2021). A site's number counts its element's sites in the structure's order.", "Spin–orbit coupling is left out, which can move the gradients at and beside Hf. In our tests it moved some heavy elements' by next to nothing, and Bi's in Bi₂Se₃ by over half."], "caution": "Some of these results are doubtful; see the notes after them.", "values": {"sites": {"Ca": {"Vzz_1e21_V_per_m2": -1.91, "asymmetry": 0.0, "Vzz_axis": "along c", "isotope": "43Ca", "quadrupole_coupling_size_MHz": 1.89, "highest_NQR_line_MHz": 0.404}, "Hf": {"Vzz_1e21_V_per_m2": -6.52, "asymmetry": 0.0, "isotope": "177Hf", "quadrupole_coupling_size_MHz": 531, "highest_NQR_line_MHz": 114}, "Rh": {"Vzz_1e21_V_per_m2": 0.56, "asymmetry": 0.25}, "Si1": {"Vzz_1e21_V_per_m2": -0.37, "asymmetry": 0.0}, "Si2": {"Vzz_1e21_V_per_m2": 0.77, "asymmetry": 0.0}}}, "structure": {"cell": {"a": 3.986, "c": 9.913}, "sites": [["Ca", "1a", 0, 0, 0], ["Hf", "1d", 0.5, 0.5, 0.5], ["Rh", "4i", 0, 0.5, 0.2569], ["Si", "2g", 0, 0, 0.3837], ["Si", "2h", 0.5, 0.5, 0.1268]], "relaxed_in": "r²SCAN", "starting_structure": "a calculated one, made by putting other elements into a structure from the Materials Project or the Crystallography Open Database and relaxing it with the learned potential PET-OMat"}, "ground_state": {"method": "r²SCAN", "program": "dft", "energy_above_hull_meV_per_atom": 25, "magnetic_order": "none"}, "notes_on_the_results": {"notes": ["At Hf, Rh, Si1 and Si2, a coarser mesh of k-points may change the gradient by up to a quarter, or by 0.04 × 10²¹ V/m² where it is small."]}, "run_times": {"this_property": ["r²SCAN single point with electric field gradients (10 atoms, 2,560 k-points): 12 s on 16 vCPUs (AMD EPYC).", "r²SCAN single point with electric field gradients (10 atoms, 1,152 k-points): 27 s on 4 vCPUs (AMD EPYC).", "Together these used 5.0 vCPU-minutes."]}}